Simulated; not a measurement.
{"material": "amorphous SiO₂/largely crystalline HfO₂ with an oxide layer of 75% Ti and 25% Ta", "family": "dipole layers between amorphous silica and largely crystalline hafnia", "design": {"dopant": "Ti", "codopant": "Ta", "share": 25}, "added_cations_1e14_per_cm2": {"Ta": 1.81, "Ti": 5.44}, "method": "Learned potentials made this structure. NEP89 quenched the two films, and PET-MAD relaxed them, and then, with every mass set to 25 u, melted the middle of the stack at 5000 K, held it at 3200 K for 4.5 ps, cooled it to 1400 K in 9 ps and then to 100 K, and relaxed it. r²SCAN at 500 eV (PAW, Γ point, dipole correction) then relaxed it for up to 12 steps, towards 0.12 eV/Å. Atoms tagged 0 stayed where the potentials put them, and those tagged 2 moved as one body. The undoped stacks' and crystalline oxides' values were calculated beforehand in the DFT code, with the same PAW files. A threshold shift is the vacuum step of a blank, which is the same stack with a layer of HfO₂, less this stack's.", "check_against_measurements": "This method missed its check: for six elements, differences between mean shifts were 0.32 V off, where 0.25 was allowed and predicting no change gives 0.44. That supports a large change's direction, and not its size. The other quantities are unchecked. Measured with Ti alone, in other stacks: about +0.25 V for 1 nm of its oxide (Maeng et al., Applied Physics Letters 96, 082905, 2010).", "limits": "There is no silicon channel, gate metal or fixed charge, and the layer was put at the interface by hand. The potentials have no explicit long-range electrostatics. PET-MAD's energies favour large dipoles more than r²SCAN's do, so it probably exaggerates differences between layers. The slab's free faces can set its gap. The melt's height is fixed by an assumed volume for each oxide, which the added thickness mostly repeats.", "note": "This is one small glass. Its step scatters from glass to glass by 0.6 to 1.2 V, depending on the layer, so only the mean of many is a prediction. A state's shares are as the DFT code divides it among the atoms, and another division would give other shares.", "zero_of_the_shifts": "The blank only adds HfO₂ to HfO₂, which should shift nothing, yet its vacuum step lies 0.26 ± 0.05 V from that of the stack with no layer, for an unknown cause. So the zero of these shifts is unsure by about that much, and those from the blank were mostly more negative than the measured ones.", "threshold_shift_of_all_cells_V": {"mean": -0.002, "standard_error": 0.066, "cells": 128, "mean_from_the_stack_with_no_layer": 0.263}, "r2SCAN": {"vacuum_step_hafnia_less_silica_eV": -2.861, "slab_gap_eV": 0.687, "highest_filled_state_shares": {"O": 0.94, "Si": 0.06, "Hf": 0.0, "Ti": 0.0, "Ta": 0.0}, "lowest_empty_state_shares": {"O": 0.21, "Si": 0.01, "Hf": 0.03, "Ti": 0.67, "Ta": 0.08}, "threshold_shift_V": 1.854, "largest_force_left_eV_per_angstrom": 0.116, "dopants": {"Ta": {"effective_coordination_number": 4.78, "oxygen_bond_angstrom": 1.921, "share_of_its_oxygens_on_Si": 0.0, "share_of_its_oxygens_on_Hf": 0.8}, "Ti": {"effective_coordination_number": 4.17, "oxygen_bond_angstrom": 1.873, "share_of_its_oxygens_on_Si": 0.31, "share_of_its_oxygens_on_Hf": 0.69}}, "Si_O_Si_bridges": 42, "oxygens_on_one_Si": 12, "O_O_bonds": 0}, "structure_from_the_learned_potentials": {"cell_angstrom": [10.5, 10.5, 29.0], "elements": "O Si O Si O O O O O O Si O Si O O O O Si O Si O O O Si O O Si O O O O Si Si Si O O Si O Si O O O O O O O Si Si Si O Si O Si Si O Si O O O O Si O Si Si O O O O O O Si O O Hf O O Hf Hf Hf Hf O Hf O O Hf O Hf Hf Hf Hf O Hf O O O Hf O O Hf Hf O O O O O O O O O O O Hf Hf O O O O O Hf O Hf Hf O Hf Hf O O O Hf O O O O O O O Hf O O O O O O O Ti Ti O O Ti O O Ti O O O O O Ti O O O Ti Ta O Ta O O O O", "tags": "0111001110100100101001000110011000001110001100011101000001111011111110112112122221121222211112211221122221221212112122212112111222211211111212111111111111111111111111111", "positions_angstrom": [[3.092, 1.121, 7.578], [0.798, 9.194, 10.326], [5.35, 5.71, 9.801], [6.472, 9.04, 11.165], [2.183, 6.984, 5.787], [3.866, 6.94, 7.828], [1.898, 2.19, 9.599], [10.076, 8.387, 9.604], [3.105, 1.045, 11.679], [9.058, 6.115, 8.496], [3.956, 10.393, 12.423], [5.565, 9.463, 7.42], [1.804, 0.98, 8.544], [0.316, 5.976, 10.454], [3.583, 2.873, 5.764], [0.832, 9.074, 6.426], [9.287, 1.194, 9.9], [8.568, 6.41, 6.986], [1.758, 10.086, 9.389], [7.041, 9.083, 7.982], [3.903, 4.361, 8.061], [7.885, 0.194, 14.726], [1.005, 6.893, 8.099], [4.42, 4.039, 6.547], [9.868, 6.897, 6.097], [5.882, 7.599, 11.531], [8.627, 10.074, 13.362], [9.535, 0.22, 5.418], [8.294, 2.97, 8.047], [0.583, 2.153, 11.822], [5.164, 9.972, 11.44], [8.001, 0.454, 5.95], [0.483, 0.132, 6.152], [3.167, 1.306, 5.973], [6.786, 10.088, 5.212], [8.024, 4.979, 6.363], [4.167, 0.477, 15.286], [7.555, 5.649, 11.333], [8.386, 4.36, 11.82], [7.524, 7.674, 7.228], [7.779, 2.079, 5.772], [0.487, 0.898, 7.599], [6.998, 9.028, 9.62], [2.517, 3.634, 11.801], [7.997, 10.326, 7.48], [5.934, 3.531, 6.754], [3.774, 6.914, 6.183], [8.065, 2.312, 9.536], [2.135, 2.22, 11.191], [1.751, 8.086, 11.012], [7.532, 3.424, 6.696], [5.285, 5.325, 12.586], [3.947, 5.738, 8.934], [5.308, 9.598, 5.823], [4.627, 8.132, 5.472], [0.841, 7.464, 6.575], [4.285, 0.281, 5.406], [6.648, 1.772, 9.899], [7.694, 9.314, 12.279], [0.127, 10.139, 11.464], [9.914, 1.1, 11.36], [4.343, 5.45, 5.719], [10.306, 6.82, 9.188], [5.965, 6.016, 11.278], [8.683, 3.45, 10.564], [1.73, 5.962, 12.622], [3.389, 1.857, 15.514], [2.866, 5.898, 10.105], [1.87, 4.483, 16.691], [1.712, 0.873, 5.341], [1.744, 6.474, 11.094], [0.7, 8.755, 16.22], [3.602, 3.145, 21.781], [8.671, 10.349, 19.622], [0.033, 7.112, 18.707], [8.803, 8.392, 23.735], [1.367, 8.562, 18.131], [10.1, 3.14, 23.364], [2.188, 8.393, 22.263], [4.852, 3.141, 23.365], [6.323, 10.141, 21.973], [6.187, 4.746, 14.251], [2.989, 9.872, 15.52], [8.852, 6.64, 21.778], [1.096, 1.358, 18.476], [8.802, 1.394, 23.735], [10.1, 6.64, 23.363], [10.101, 10.14, 23.364], [7.437, 1.391, 22.26], [3.596, 3.455, 16.537], [2.689, 8.341, 19.998], [8.956, 3.153, 19.657], [5.036, 3.452, 17.903], [8.852, 10.14, 21.778], [3.554, 8.394, 23.739], [9.471, 9.899, 16.226], [7.545, 4.914, 20.162], [3.553, 4.898, 23.74], [2.187, 4.894, 22.264], [3.745, 6.381, 19.654], [7.649, 1.45, 20.167], [0.744, 4.891, 23.786], [3.553, 1.394, 23.738], [8.803, 4.892, 23.736], [1.075, 6.643, 21.975], [8.247, 8.193, 16.26], [8.853, 3.141, 21.777], [5.996, 8.39, 23.784], [2.741, 2.652, 18.234], [6.325, 3.14, 21.975], [1.123, 3.507, 14.415], [4.851, 10.14, 23.365], [10.494, 3.284, 16.006], [7.994, 8.451, 20.112], [5.996, 1.391, 23.786], [2.673, 7.324, 15.064], [1.074, 3.141, 21.976], [1.074, 10.143, 21.975], [7.438, 4.891, 22.26], [10.106, 1.411, 19.801], [2.187, 1.392, 22.264], [8.789, 6.586, 19.71], [2.472, 10.272, 18.166], [7.437, 8.392, 22.26], [3.816, 10.281, 19.696], [8.738, 2.889, 15.212], [7.61, 6.379, 18.124], [3.602, 10.142, 21.78], [4.851, 6.64, 23.364], [6.323, 6.64, 21.973], [3.603, 6.644, 21.78], [10.037, 4.921, 19.826], [7.701, 3.426, 18.162], [0.745, 8.391, 23.788], [5.35, 7.977, 16.06], [7.733, 6.055, 14.373], [0.897, 5.231, 18.334], [4.904, 4.695, 19.976], [2.275, 5.075, 19.878], [0.745, 1.39, 23.788], [6.694, 5.065, 16.365], [5.996, 4.89, 23.786], [10.321, 9.867, 18.389], [0.121, 3.248, 18.131], [6.439, 4.681, 18.414], [6.243, 9.366, 17.17], [9.767, 4.604, 12.61], [2.818, 9.348, 13.014], [1.914, 8.857, 14.542], [0.124, 1.235, 16.504], [8.86, 1.082, 12.648], [4.017, 2.956, 19.661], [4.926, 1.461, 19.766], [4.73, 0.405, 13.774], [7.418, 3.571, 12.935], [6.036, 2.782, 14.858], [5.288, 9.226, 18.679], [7.546, 2.11, 14.204], [2.538, 6.866, 17.773], [7.851, 10.261, 17.684], [4.337, 5.117, 15.382], [1.043, 4.243, 12.797], [4.019, 6.738, 16.309], [9.806, 5.297, 16.546], [8.19, 6.266, 16.185], [5.363, 0.201, 16.349], [9.938, 9.471, 14.13], [4.878, 6.206, 17.995], [2.38, 1.314, 20.198]]}, "structure_after_r2SCAN": {"cell_angstrom": [10.5, 10.5, 29.0], "elements": "O Si O Si O O O O O O Si O Si O O O O Si O Si O O O Si O O Si O O O O Si Si Si O O Si O Si O O O O O O O Si Si Si O Si O Si Si O Si O O O O Si O Si Si O O O O O O Si O O Hf O O Hf Hf Hf Hf O Hf O O Hf O Hf Hf Hf Hf O Hf O O O Hf O O Hf Hf O O O O O O O O O O O Hf Hf O O O O O Hf O Hf Hf O Hf Hf O O O Hf O O O O O O O Hf O O O O O O O Ti Ti O O Ti O O Ti O O O O O Ti O O O Ti Ta O Ta O O O O", "tags": "0111001110100100101001000110011000001110001100011101000001111011111110112112122221121222211112211221122221221212112122212112111222211211111212111111111111111111111111111", "positions_angstrom": [[3.092, 1.121, 7.578], [0.781, 9.22, 10.327], [5.372, 5.748, 9.745], [6.429, 9.112, 11.11], [2.183, 6.984, 5.787], [3.866, 6.94, 7.828], [1.847, 2.233, 9.552], [10.076, 8.391, 9.605], [3.127, 1.2, 11.628], [9.058, 6.115, 8.496], [3.95, 10.515, 12.327], [5.565, 9.463, 7.42], [1.804, 0.98, 8.544], [0.333, 5.983, 10.45], [3.583, 2.873, 5.764], [0.832, 9.074, 6.426], [9.341, 1.26, 9.846], [8.568, 6.41, 6.986], [1.77, 10.104, 9.411], [7.041, 9.083, 7.982], [3.903, 4.361, 8.061], [7.799, 0.323, 14.639], [1.005, 6.893, 8.099], [4.42, 4.039, 6.547], [9.868, 6.897, 6.097], [5.852, 7.67, 11.499], [8.553, 10.208, 13.275], [9.535, 0.22, 5.418], [8.294, 2.97, 8.047], [0.584, 2.205, 11.811], [5.107, 10.027, 11.339], [8.001, 0.454, 5.95], [0.483, 0.132, 6.152], [3.167, 1.306, 5.973], [6.786, 10.088, 5.212], [8.024, 4.979, 6.363], [4.087, 0.684, 15.15], [7.539, 5.724, 11.289], [8.359, 4.427, 11.773], [7.524, 7.674, 7.228], [7.779, 2.079, 5.772], [0.487, 0.898, 7.599], [7.014, 9.029, 9.605], [2.454, 3.756, 11.715], [7.997, 10.326, 7.48], [5.934, 3.531, 6.754], [3.774, 6.914, 6.183], [8.06, 2.328, 9.539], [2.109, 2.322, 11.13], [1.724, 8.119, 11.037], [7.532, 3.424, 6.696], [5.212, 5.417, 12.496], [3.947, 5.738, 8.934], [5.308, 9.598, 5.823], [4.627, 8.132, 5.472], [0.841, 7.464, 6.575], [4.285, 0.281, 5.406], [6.698, 1.76, 9.988], [7.618, 9.418, 12.237], [0.107, 10.186, 11.448], [9.92, 1.162, 11.314], [4.343, 5.45, 5.719], [10.305, 6.823, 9.182], [5.952, 6.097, 11.215], [8.705, 3.5, 10.548], [1.704, 6.021, 12.633], [3.306, 2.071, 15.28], [2.891, 5.946, 10.123], [1.701, 4.71, 16.573], [1.712, 0.873, 5.341], [1.751, 6.509, 11.091], [0.625, 8.972, 16.117], [3.423, 3.371, 21.634], [8.504, 10.559, 19.476], [-0.109, 7.315, 18.576], [8.624, 8.618, 23.588], [1.24, 8.76, 18.008], [9.921, 3.366, 23.216], [2.009, 8.619, 22.116], [4.673, 3.367, 23.218], [6.144, 10.367, 21.826], [6.084, 4.874, 14.156], [2.911, 10.091, 15.429], [8.673, 6.866, 21.631], [0.917, 1.547, 18.347], [8.623, 1.62, 23.588], [9.92, 6.866, 23.216], [9.922, 10.366, 23.217], [7.258, 1.617, 22.113], [3.381, 3.664, 16.333], [2.531, 8.574, 19.873], [8.768, 3.362, 19.503], [4.797, 3.76, 17.726], [8.673, 10.366, 21.631], [3.375, 8.62, 23.592], [9.376, 10.078, 16.089], [7.366, 5.148, 20.016], [3.374, 5.124, 23.592], [2.008, 5.12, 22.117], [3.586, 6.605, 19.518], [7.467, 1.656, 20.018], [0.565, 5.117, 23.639], [3.374, 1.62, 23.591], [8.624, 5.119, 23.589], [0.896, 6.869, 21.828], [8.225, 8.348, 16.116], [8.674, 3.367, 21.63], [5.817, 8.616, 23.636], [2.569, 2.818, 18.036], [6.146, 3.366, 21.828], [1.1, 3.574, 14.377], [4.672, 10.366, 23.218], [10.345, 3.453, 15.878], [7.824, 8.662, 19.975], [5.816, 1.617, 23.639], [2.603, 7.541, 14.982], [0.895, 3.367, 21.829], [0.895, 10.369, 21.828], [7.259, 5.117, 22.113], [9.914, 1.631, 19.667], [2.007, 1.618, 22.117], [8.64, 6.808, 19.56], [2.332, 10.484, 18.028], [7.258, 8.618, 22.113], [3.644, 10.523, 19.553], [8.596, 3.025, 15.122], [7.491, 6.582, 17.976], [3.423, 10.368, 21.633], [4.672, 6.866, 23.217], [6.144, 6.867, 21.826], [3.424, 6.87, 21.632], [9.856, 5.121, 19.681], [7.496, 3.623, 18.016], [0.566, 8.617, 23.64], [5.273, 8.216, 15.939], [7.652, 6.165, 14.242], [0.732, 5.43, 18.204], [4.732, 4.919, 19.843], [2.119, 5.276, 19.742], [0.566, 1.616, 23.64], [6.528, 5.308, 16.244], [5.816, 5.116, 23.638], [10.201, 10.058, 18.323], [-0.054, 3.44, 17.999], [6.275, 4.918, 18.257], [6.088, 9.611, 17.06], [9.707, 4.68, 12.625], [2.797, 9.5, 12.935], [1.848, 9.065, 14.436], [0.0, 1.409, 16.392], [8.832, 1.188, 12.571], [3.828, 3.213, 19.463], [4.734, 1.72, 19.605], [4.734, 0.521, 13.678], [7.341, 3.676, 12.87], [5.918, 2.929, 14.776], [5.131, 9.481, 18.566], [7.401, 2.228, 14.113], [2.437, 7.068, 17.658], [7.732, 10.441, 17.539], [4.206, 5.327, 15.277], [0.995, 4.318, 12.751], [3.95, 6.954, 16.21], [9.674, 5.466, 16.419], [8.089, 6.452, 16.037], [5.25, 0.474, 16.267], [9.868, 9.624, 14.049], [4.802, 6.528, 17.927], [2.187, 1.528, 20.06]]}, "run_times": ["melt and quench of 2 cells with the learned potential PET-MAD, 64 runs (169 atoms): 2,321 to 8,262 s each on 4 vCPUs (AMD EPYC, Intel Xeon).", "r²SCAN relaxation, 128 runs (169 atoms): 108 to 1,834 s each on 16 vCPUs (AMD EPYC, Intel Xeon).", "HSE06 single point, 4 runs (169 atoms): 456 to 996 s each on 16 vCPUs (AMD EPYC, Intel Xeon)."]}